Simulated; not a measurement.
{"formula": "MnSc2Se4", "space_group": "Fd-3m", "property": "altermagnetism and spin splitting", "method": {"name": "r²SCAN", "program": "dft", "known_error": "Its classing of a given order agreed with a second analysis for all 137 antiferromagnets in our tests, so it is as sure as the calculated order and structure."}, "notes": ["These values belong to the calculated collinear order, which may well not be the real one, and another order would have others.", "In the calculated order, spins are opposed in half of the Mn–Mn pairs at 4.81 Å. The real crystal's pattern can be another.", "The remaining notes are on the crystal's structure and ground state.", "r²SCAN can choose the wrong magnetic order, or give one to a crystal that really has none."], "caution": "The crystal's structure or ground state is in some doubt; see the notes after the results.", "structure": {"origin_choice": 2, "cell": {"a": 11.119}, "sites": [["Mn", "8a", 0.125, 0.125, 0.125], ["Sc", "16d", 0.5, 0.5, 0.5], ["Se", "32e", 0.2565, 0.2565, 0.2565]], "relaxed_in": "r²SCAN", "starting_structure": "a calculated one from the Materials Project"}, "values": {"is_altermagnet": false, "largest_spin_moment_within_a_sphere_μB": 4.3}, "measured": ["Measured: ordered moment 3.57 μB (for Mn, 1.25 K, neutron powder diffraction)."], "ground_state": {"method": "r²SCAN", "program": "dft", "energy_above_hull_meV_per_atom": 0, "magnetic_order": "antiferromagnetic"}, "notes_on_the_results": {"notes": ["It isn't an altermagnet, since a translation takes one spin's atoms to the other's, which makes the two spins' bands the same at every k-point. None of the orders that were searched is one.", "The remaining notes are on the crystal's structure and ground state.", "Without a U, the gap in r²SCAN of a compound with moments on an open d shell can be several times too narrow."]}}